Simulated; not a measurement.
{"formula": "KTaOI4", "space_group": "C2", "property": "refractive index and optical absorption", "method": {"name": "r²SCAN+rVV10 by independent particles, moved to HSE06's gap, without excitons, local fields, phonons or spin–orbit coupling", "program": "dft", "known_error": "In our tests on 54 crystals with direct gaps over 1.2 eV, it missed the refractive index measured below the gap by 3% on average, while Abbe numbers were about a quarter too high, and absorption near the edge was often only half the measured."}, "notes": ["Local fields would lower the index and the absorption most for light polarised perpendicular to its layers. In our tests on four layered semiconductors, that index less the one within the layers was 0.2 to 0.6 too high, so a large birefringence may be half the real one, and a small one many times too small or of the wrong sign. If p, d or f levels of I form a band edge, spin–orbit coupling mixes them, which can brighten a weak or forbidden transition, though not one that parity forbids, and can shrink the spread between polarisations.", "The onsets share the error of HSE06's gap. We have no test on such crystals, and in our tests on other compounds of early transition metals HSE06 was usually wider than the measured gap, mostly an edge of absorption, by 0.4 to 1.0 eV.", "The remaining notes are on the crystal's structure and ground state.", "The gap of a halide in r²SCAN+rVV10 is typically 25 to 35% too narrow, by our tests."], "caution": "Some of these results are doubtful; see the notes after them.", "values": {"refractive_index_at_long_wavelengths": 2.38, "electronic_permittivity": 5.69, "refractive_index_at_589_nm": 2.87, "refractive_index_at_589_nm_by_polarisation": {"along b": 2.37, "perpendicular to the ab plane": 2.93, "along a": 3.23}, "birefringence_at_long_wavelengths": 0.328, "birefringence_at_589_nm": 0.861, "abbe_number": null, "onset_of_direct_absorption_at_1_per_μm_eV": 2.17, "onset_above_band_gap_eV": 0.49, "onset_of_direct_absorption_at_10_per_μm_eV": 2.38, "direct_absorption_at_589_nm_per_μm": 0.56, "efficiency_of_an_ideal_solar_cell_0.5_μm_thick_by_direct_absorption_percent": 16.3}, "structure": {"cell": {"a": 14.597, "b": 3.963, "c": 8.162, "beta": 106.59}, "sites": [["K", "2a", 0, 0, 0], ["Ta", "2b", 0, 0.457, 0.5], ["O", "2b", 0, 0.995, 0.5], ["I", "4c", 0.14, 0.5017, 0.3326], ["I", "4c", 0.1434, 0.5007, 0.8087]], "relaxed_in": "r²SCAN+rVV10", "starting_structure": "a calculated one from the Alexandria database"}, "ground_state": {"method": "r²SCAN+rVV10", "program": "dft", "energy_above_hull_meV_per_atom": 19, "magnetic_order": "none"}, "notes_on_the_results": {"notes": ["Every transition is moved up by 0.56 eV, which makes the least direct gap 1.70 eV, as in HSE06. The band gap in HSE06 is 1.68 eV, and without phonons nothing is absorbed between the two.", "The transition across r²SCAN+rVV10's least direct gap, at Γ, is forbidden or nearly so: its Kane energy 2|p|²/m is under 0.01 eV. The first transition at that point whose mean Kane energy is 1 eV or more lies 2.77 eV higher.", "Direct absorption that is under 1 per μm, but can still matter in a thick piece, begins at the least direct gap of 1.70 eV.", "Some polarisation reaches 1 per μm at 2.10 eV, and at 2.41 eV all of them do, a spread of 0.32 eV. The first polarisation lies along a and the last along b, 90° apart.", "Up to 9 eV, the mean ε₂, smoothed by 0.1 eV, has peaks of 7.1 at 2.8 eV, 3.9 at 5.4 eV, 4.1 at 6.4 eV and 6.1 at 8.2 eV.", "Light of 589 nm lies above the direct gap, so the index there is the real part of a complex one, which we haven't tested and which can change fast with the wavelength. The mean index rises by 0.4863 from 656 to 486 nm, for an Abbe number of 3.9, which doesn't count, since the crystal absorbs at or near those wavelengths.", "Sunlight (AM1.5G) offers 23.2 mA/cm² above the band gap of 1.68 eV, of which a film 500 nm thick on a mirror, with no reflection at its front, absorbs 13.0. With only the radiative loss of a perfect absorber with that gap, a film's efficiency would be 16.3%.", "Spin–orbit coupling, which is left out, narrows the least direct gap by 0.11 eV, and may move the onsets by as much."]}, "run_times": {"this_property": ["HSE06 single point with band energies (7 atoms, 80 k-points, bands at 6 k-points): 65 s on 16 vCPUs (Intel Xeon).", "r²SCAN+rVV10 single point with independent-particle optics (7 atoms, 80 k-points, 93 bands, k·p interpolation between the k-points): 68 s on 4 vCPUs (Intel Xeon).", "r²SCAN+rVV10 single point with independent-particle optics (7 atoms, 80 k-points, 1 k-point for the optics, 17 empty bands): 53 s on 4 vCPUs (Intel Xeon).", "Together these used 25 vCPU-minutes."]}}